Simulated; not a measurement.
{"formula": "BaSrAs2", "space_group": "P-62m", "property": "phonon spectrum", "method": {"name": "harmonic phonons by finite displacements in r²SCAN+rVV10", "program": "The DFT code for the forces and phonopy 4.13 for the interpolation, with our own scripts for the force constants and sums", "known_error": "In our tests of r²SCAN on insulators without moments, the highest optical frequency at Γ, without any longitudinal shift, was typically 1.3% from the measured one (91 crystals) and the entropy at 298 K 1.2% (62), with nine in ten within about 6 and 4%, but one soft polar mode was 30% too low."}, "notes": ["The force constants are from frozen waves at 4 distinct wavevectors, on a superlattice that is at least 12 Å across.", "The LO–TO splitting is from Born charges and ε∞ found by perturbation theory with r²SCAN.", "The sums over the modes are given whether or not the crystal survives to each temperature, and leave out anharmonicity and thermal expansion.", "An instability between the calculated wavevectors could be missed, as could a weak one to a uniform strain.", "The Debye temperature is that of a Debye spectrum with the same mean frequency, and can lie far from the usual one, which rests on the sound waves.", "The dispersion's lines are in the reciprocal axes of the conventional cell, and run from Γ up to the wave that doubles the primitive cell. A point with * is interpolated, which is least sure for the lowest branches, and can make a real mode imaginary. At ζ = 0 the longitudinal modes have their shift for that direction."], "caution": "The crystal's structure or ground state is in some doubt; see the notes after the results.", "structure": {"cell": {"a": 8.555, "c": 6.297}, "sites": [["Ba", "3f", 0.3098, 0, 0], ["Sr", "3g", 0.6481, 0, 0.5], ["As", "2e", 0, 0, 0.3056], ["As", "4h", "1/3", "2/3", 0.2092]], "relaxed_in": "r²SCAN+rVV10", "starting_structure": "a calculated one from the Open Quantum Materials Database"}, "values": {"has_imaginary_modes": false, "highest_frequency_cm-1": 265, "optical_frequencies_at_gamma_cm-1": [63, 63, 81, 82, 84, 84, 89, 90, 91, 91, 98, 98, 101, 101, 105, 105, 112, 125, 125, 128, 130, 131, 133, 133, 135, 135, 145, 145, 152, 152, 175, 177, 262], "frequencies_at_zone_boundary_cm-1": {"M": [44, 47, 47, 48, 55, 63, 78, 80, 81, 84, 91, 92, 92, 95, 98, 100, 101, 105, 106, 107, 111, 113, 123, 129, 132, 134, 136, 141, 148, 150, 152, 168, 171, 176, 177, 262], "A": [46, 46, 67, 67, 71, 71, 77, 77, 77, 80, 84, 93, 93, 94, 94, 105, 106, 107, 112, 114, 114, 131, 135, 135, 140, 140, 141, 144, 144, 150, 150, 151, 151, 182, 189, 265], "L": [50, 51, 53, 57, 58, 60, 70, 73, 81, 82, 83, 84, 100, 103, 105, 105, 107, 109, 114, 119, 123, 125, 133, 135, 138, 143, 144, 145, 146, 148, 149, 150, 152, 183, 185, 265]}, "dispersion_cm-1": {"(ζ, 0, 0)": {"ζ = 0": [0, 0, 0, 63, 63, 81, 82, 84, 84, 89, 90, 91, 91, 98, 99, 101, 101, 105, 106, 112, 125, 125, 128, 130, 131, 133, 133, 135, 136, 145, 149, 152, 175, 177, 183, 262], "ζ = 1/4*": [22, 24, 42, 61, 63, 68, 72, 82, 83, 85, 92, 92, 95, 97, 98, 101, 103, 104, 104, 111, 117, 120, 124, 129, 130, 134, 135, 139, 146, 149, 151, 155, 175, 177, 180, 262], "ζ = 1/2": [44, 47, 47, 48, 55, 63, 78, 80, 81, 84, 91, 92, 92, 95, 98, 100, 101, 105, 106, 107, 111, 113, 123, 129, 132, 134, 136, 141, 148, 150, 152, 168, 171, 176, 177, 262]}, "(ζ, ζ, 0)": {"ζ = 0": [0, 0, 0, 63, 63, 81, 82, 84, 84, 89, 90, 91, 91, 98, 99, 101, 101, 105, 106, 112, 125, 125, 128, 130, 131, 133, 133, 135, 136, 145, 149, 152, 175, 177, 183, 262], "ζ = 1/3*": [42, 46, 46, 51, 53, 53, 82, 82, 89, 91, 92, 92, 96, 96, 98, 98, 102, 103, 103, 108, 110, 110, 111, 122, 132, 132, 136, 148, 148, 152, 163, 163, 166, 177, 177, 262], "ζ = 1/2": [44, 47, 47, 48, 55, 63, 78, 80, 81, 84, 91, 92, 92, 95, 98, 100, 101, 105, 106, 107, 111, 113, 123, 129, 132, 134, 136, 141, 148, 150, 152, 168, 171, 176, 177, 262]}, "(0, 0, ζ)": {"ζ = 0": [0, 0, 0, 63, 63, 81, 82, 84, 84, 89, 91, 91, 91, 98, 98, 101, 101, 105, 105, 125, 125, 128, 130, 131, 133, 133, 135, 135, 144, 145, 145, 152, 152, 175, 177, 262], "ζ = 1/4*": [29, 29, 46, 67, 67, 76, 76, 79, 85, 85, 85, 94, 94, 96, 97, 97, 102, 112, 112, 121, 123, 127, 131, 131, 135, 135, 142, 142, 143, 146, 146, 152, 152, 178, 184, 264], "ζ = 1/2": [46, 46, 67, 67, 71, 71, 77, 77, 77, 80, 84, 93, 93, 94, 94, 105, 106, 107, 112, 114, 114, 131, 135, 135, 140, 140, 141, 144, 144, 150, 150, 151, 151, 182, 189, 265]}}, "density_of_states": {"bin_width_cm-1": 20, "percent_of_modes": [0, 2, 9, 10, 19, 17, 15, 17, 5, 3, 0, 0, 0, 3]}, "mean_frequency_cm-1": 113, "mean_frequency_by_element_cm-1": {"Ba": 98, "Sr": 101, "As": 127}, "debye_temperature_of_the_mean_frequency_K": 217, "widest_gap_cm-1": 73, "branch_groups": [{"branches": 35, "range_cm-1": [0, 189], "kinetic_energy_percent": {"As": 49, "Ba": 26, "Sr": 26}}, {"branches": 1, "range_cm-1": [262, 265], "kinetic_energy_percent": {"As": 99}}], "zero_point_energy_meV_per_atom": 21.1, "vibrational_free_energy_meV_per_atom": {"50 K": 20, "100 K": 14, "200 K": -13, "298 K": -52, "600 K": -215, "1000 K": -490}, "vibrational_entropy_J_per_K_mol_atoms": {"50 K": 6.5, "100 K": 17.7, "200 K": 32.9, "298 K": 42.4, "600 K": 59.6, "1000 K": 72.3}, "isochoric_heat_capacity_J_per_K_mol_atoms": {"50 K": 11.8, "100 K": 19.8, "200 K": 23.4, "298 K": 24.2, "600 K": 24.8, "1000 K": 24.9}, "isochoric_specific_heat_at_298_K_J_per_g_K": 0.259, "mean_on_site_force_constant_N_per_m": {"Ba": 90, "Sr": 57, "As": 83}, "rms_displacement_along_one_axis_at_298_K_Å": {"Ba": 0.103, "Sr": 0.109, "As": 0.11}, "rms_displacement_along_one_axis_at_0_K_Å": {"Ba": 0.039, "Sr": 0.046, "As": 0.047}, "rms_displacement_by_axis_at_298_K_Å": {"Ba": {"c": 0.107, "perpendicular to c": 0.102}, "Sr": {"c": 0.109, "perpendicular to c": 0.109}, "As": {"c": 0.104, "perpendicular to c": 0.114}}}, "ground_state": {"method": "r²SCAN+rVV10", "program": "dft", "energy_above_hull_meV_per_atom": 41, "magnetic_order": "none"}, "notes_on_the_results": {"notes": ["The optical frequencies at Γ are without the shift of the longitudinal modes, which takes none above the highest.", "The zone's boundary is listed only where a wave doubles the cell. The softest mode there has 43% of its kinetic energy on Ba, 39% on As and 18% on Sr, and moves the atoms mostly along c. Ba moves furthest.", "The remaining notes are on the crystal's structure and ground state.", "Another structure of this formula, one from OQMD in space group P-62m too but with its atoms arranged differently, lies 38 meV per atom below the crystal.", "In r²SCAN+rVV10, a gap as narrow as this crystal's is often half the real one, or less."]}, "run_times": {"this_property": ["r²SCAN+rVV10 single point, 34 runs: from 15 s (12 atoms, 288 k-points) to 2.0 min (24 atoms, 144 k-points) on 16 vCPUs (AMD EPYC), summing to 44 min.", "r²SCAN DFPT permittivity and Born charges with their ground state (12 atoms, 150 k-points, further k-points of its own for the field's response): 77 s on 16 vCPUs (AMD EPYC).", "phonopy, phonon spectrum and thermal properties from given force constants (12 atoms): 2 s on 4 vCPUs (AMD EPYC).", "phonopy, phonon density of states from given force constants (12 atoms): 2 s on 4 vCPUs (AMD EPYC).", "phonopy, phonon dispersion from given force constants (12 atoms): 2 s on 4 vCPUs (AMD EPYC).", "Together these used 12 vCPU-hours."]}}